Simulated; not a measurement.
{"formula": "Sr2AlGeP", "space_group": "P2_1/m", "property": "point defect", "of": {"defect": "Li on Sr's site", "site": ["Sr", "2e", 0.176, 0.25, 0.4004]}, "method": {"name": "HSE06 supercell at one k-point, with the atoms held where r²SCAN+rVV10 left them after a search in PBEsol, and corrected for its size", "program": "VASP 6.6.1, with our DFT code for the band gap and the permittivities, and pydefect 0.10.1 for the correction"}, "notes": ["Charges from +1 to −1 were calculated, in a supercell of 50 atoms whose images lie 10.9 Å apart. There, at one mean-value k-point, away from Γ, VASP relaxed eleven defect structures with PBEsol, and then, with r²SCAN+rVV10, the best at each charge that the defect held. A relaxation stops, often at its first step in the second functional, once it is predicted to gain under 4 meV more in the first or 8 meV in the second, and that gain is counted. One that runs out of steps may have up to 50 meV left. The size correction (after Kumagai and Oba) uses a static permittivity of 17 to 22 by axis. Of two sites it is on the one that is lowest at a charge of −1, by 0.03 eV in PBEsol. Its other charges were started only there, and on another site its levels may differ.", "Only the nearest neighbours are listed, so longer bonds may be left out.", "A shallow level's depth isn't the hybrid's own, since the model takes its mass and permittivity from the study in r²SCAN."], "caution": "Some of these results are doubtful; see the notes after them.", "values": {"host_band_gap_eV": 0.68, "stable_charges": [0, -1], "transition_levels": [{"charges": "0/-1", "above_valence_band_eV": 0.0, "below_conduction_band_eV": 0.68, "kind": "shallow acceptor"}]}, "structure": {"cell": {"a": 7.521, "b": 4.246, "c": 9.296, "beta": 107.16}, "sites": [["Sr", "2e", 0.176, 0.25, 0.4004], ["Sr", "2e", 0.2295, 0.25, 0.9625], ["Al", "2e", 0.5078, 0.25, 0.7311], ["Ge", "2e", 0.6812, 0.25, 0.3031], ["P", "2e", 0.8235, 0.25, 0.8238]], "relaxed_in": "r²SCAN+rVV10", "starting_structure": "a calculated one from the Alexandria database"}, "ground_state": {"method": "r²SCAN+rVV10", "program": "our DFT code", "energy_above_hull_meV_per_atom": 47, "magnetic_order": "none"}, "notes_on_the_results": {"notes": ["VASP then ran HSE06 on three of the defect's structures and on the perfect cell, with the atoms held. Those are the states that were stable in r²SCAN or might become so, and the hybrid hasn't tested any other charge. The valence-band top is the perfect cell's highest level, moved by r²SCAN's step from its k-point to the true top, and the gap of 0.7 eV is HSE06's by our DFT code.", "As the Fermi level rises through the gap, the defect's charge goes from 0 to −1. (0/−1) is shallow: no deeper state of its hole was found, and a hydrogen-like model with a calculated band mass of 0.25 free-electron masses binds it by under 0.01 eV. No positive state was found to be stable in the gap (though the crossing (+1/−1) lies only 0.11 eV inside the valence band).", "Counting from the valence-band top, the study from r²SCAN+rVV10's energies, in the same gap, has (0/−1) shallow, under 0.01 eV from the valence-band top by a hydrogen-like model.", "At a charge of −1, it has 2 P at 2.55 Å and 1 Al at 3.50 Å, where Sr had 2 P at 2.98 Å, 1 Al at 3.34 Å and 3 Ge at 3.39 to 3.56 Å (of which 3 Ge are now 3.80 to 3.94 Å away), and lies 0.6 Å off the site.", "In HSE06 some of the charge is in a band at a charge of 0, so that state is left out.", "These further numbers aren't settled. A state at a charge of 0 isn't counted, since some of the charge is in a band. If it is counted, then by HSE06's own states, at +1, 0 and −1, (0/−1) lies 0.18 eV inside the valence band. The energy of so spread a hole depends on the cell. At its one k-point, the perfect crystal's highest filled level lies 0.41 eV below the valence-band top, and the hole gains up to 0.09 eV by exchange with itself.", "The remaining notes are on the crystal's structure and ground state.", "In r²SCAN+rVV10, a gap as narrow as this crystal's is often half the real one, or less."], "on_the_method": {"known_error": "Only two deep acceptors' levels were checked, which were 0.06 and 0.13 eV deeper than measured."}}, "run_times": {"this_property": ["Our DFT code, r²SCAN single point, 2 runs (10 atoms): 9 s (36 k-points) and 24 s (144 k-points) on 4 vCPUs (AMD EPYC).", "Our DFT code, r²SCAN single point with band energies (10 atoms, 84 k-points, bands at 142 k-points): 16 s on 16 vCPUs (AMD EPYC).", "Our DFT code, r²SCAN single point with band energies, 3 runs (10 atoms, 84 k-points): from 18 s to 19 s (both of those: bands at 30 k-points) on 4 vCPUs (AMD EPYC), summing to 55 s.", "Our DFT code, HSE06 single point with band energies (10 atoms, 48 k-points, bands at 4 k-points): 1.9 min on 16 vCPUs (Intel Xeon).", "Our DFT code, r²SCAN single point with band energies (10 atoms, 72 k-points, bands at 4 k-points): 12 s on 4 vCPUs (Intel Xeon).", "Our DFT code, r²SCAN DFPT Γ-point phonons, permittivity and Born charges with their ground state (10 atoms, 84 k-points, 360-point k-mesh for the density and further k-points of its own for the field's response): 4.4 min on 16 vCPUs (Intel Xeon).", "pydefect, finite-size charge corrections, 15 runs: 1 to 3 s each on 4 vCPUs, summing to 36 s.", "Its runs, timed or not, include those on the perfect crystal, and the semilocal search for the defect's structures."]}}